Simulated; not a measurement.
{"formula": "ScCoAs", "space_group": "P-62m", "property": "orbital make-up of the electronic states", "method": {"name": "r²SCAN, with Löwdin's projections of the states", "program": "our DFT code", "known_error": "In our tests on 61 crystals, our DFT code and VASP agreed within 0.05 eV on a centre and 1 point on a share nine times in ten, but another choice of orbitals often changes a share by 10 to 60% of itself, and typically moves a centre by 0.1 eV, or by 0.3 for an early metal's d and 0.7 for a metal's p."}, "notes": ["Our DFT code projects the states on free atoms' orbitals, made orthogonal by Löwdin's method, and our own script averages over energy, so counts and shares are approximate.", "A shell's centre is the mean energy of the middle 80% of its filled states, over all its element's atoms, and its marks are the means around their 10% and 90% points. Its count includes its share of the bonds, so a formally empty shell has one too.", "Energies are from the Fermi level, and states are counted down to −12 eV, or −17 for Sc 3d, As 4s and As 4p. A shell may have gaps between its marks, so its centre is a mean and needn't be a level. Weight in a distant band can pull a mark far out, and the centre too.", "Densities of states are of both spins, and are converged to about 5%, except beside narrow peaks and in dips. Those at the Fermi level are averaged over about 0.1 eV, so beside a steep edge they take in its tail.", "The rest of the states lies in shells that aren't named, such as most elements' outer s, or in no orbital, as between the atoms. Most metals' empty p shells aren't projected on, so their neighbours' counts and shares take in part of that weight.", "The d shell of Sc is wide enough to take in part of the neighbours' states, so its weight in the filled states and at the Fermi level can be too high.", "The remaining notes are on the crystal's structure and ground state.", "r²SCAN puts the magnetic metals Cr, Fe and Co too low in energy beside many of their compounds, so one that has been made can seem unstable, most of all where that element is among its competing phases.", "r²SCAN can give a metal moments that are too large, or that the real one lacks, and can choose the wrong order."], "structure": {"cell": {"a": 6.469, "c": 3.754}, "sites": [["Sc", "3f", 0.412, 0, 0], ["Co", "3g", 0.7569, 0, 0.5], ["As", "1a", 0, 0, 0], ["As", "2d", "1/3", "2/3", 0.5]], "relaxed_in": "r²SCAN", "starting_structure": "a calculated one from the Alexandria database"}, "values": {"filled_shells": {"Sc 3d": {"electrons_per_atom": 2.0, "centre_eV": -2.78, "lower_mark_eV": -7.7, "upper_mark_eV": -0.7}, "Co 3d": {"electrons_per_atom": 7.9, "centre_eV": -2.03, "lower_mark_eV": -4.0, "upper_mark_eV": -0.8}, "As 4s": {"electrons_per_atom": 1.5, "centre_eV": -12.32, "lower_mark_eV": -13.0, "upper_mark_eV": -10.1}, "As 4p": {"electrons_per_atom": 4.0, "centre_eV": -4.48, "lower_mark_eV": -6.3, "upper_mark_eV": -2.2}}, "states_at_the_fermi_level_per_eV_per_atom": 0.16, "mean_states_per_eV_per_atom_in_ranges_from_the_fermi_level": {"−1.5 to 0 eV": 0.83, "−0.3 to 0 eV": 0.35, "0 to 0.3 eV": 0.22, "0 to 1.5 eV": 0.66}, "shares_at_the_fermi_level_percent": {"Sc 3d": 46, "Co 3d": 36, "As 4p": 9, "As 4s": 1, "the rest": 8}, "states_at_the_fermi_level_per_eV_per_atom_of_its_element": {"Sc 3d": 0.22, "Co 3d": 0.18, "As 4s": 0.003, "As 4p": 0.044}}, "ground_state": {"method": "r²SCAN", "program": "our DFT code", "energy_above_hull_meV_per_atom": 123, "magnetic_order": "antiferromagnetic"}, "notes_on_the_results": {"notes": ["Within 1.5 eV of the Fermi level the density of states, per eV and atom and averaged over about 0.1 eV, is highest (1.58) at −1.30 eV. It stays above half of that from −2.58 to −0.78 eV, which reaches beyond those 1.5 eV. Within 1.5 eV of the Fermi level it is lowest (0.15) at −0.40 eV."]}, "run_times": {"this_property": ["Our DFT code, r²SCAN single point with density of states (18 atoms, 245 k-points, 1,296-point k-mesh for the density of states, spin-polarised): 61 s on 16 vCPUs (AMD EPYC)."]}}